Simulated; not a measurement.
{"formula": "Na4LiBi5", "space_group": "P4/mmm", "property": "plasma frequency and Fermi velocity", "method": {"name": "r²SCAN+rVV10", "program": "The DFT code and BoltzTraP2 26.3.1", "known_error": "In our tests on 28 metals, its plasma frequencies missed the measured ones by 13% in the median and were mostly too high, most of all in the magnets Fe and FeSn, at 1.7 and 2.6 times the measured."}, "notes": ["BoltzTraP2 interpolated the bands from 220 irreducible k-points. The sums over the Fermi surface are at 300 K, without spin–orbit coupling. The plasma frequency is Drude's, unscreened. All electrons are taken to have one mean free path λ, which isn't calculated. Correlations that make electrons heavier are left out."], "values": {"plasma_frequency_eV": 7.27, "rms_fermi_velocity_1e5_m_per_s": 12.9, "resistivity_times_mean_free_path_1e-16_ohm_m2": 13.1, "lowest_plasma_frequency_eV": 2.42, "highest_plasma_frequency_eV": 8.73, "resistivity_times_mean_free_path_along_best_axis_1e-16_ohm_m2": 9.4, "resistivity_times_mean_free_path_along_worst_axis_1e-16_ohm_m2": 63.7}, "structure": {"cell": {"a": 3.373, "c": 23.613}, "sites": [["Na", "2g", 0, 0, 0.1922], ["Na", "2g", 0, 0, 0.3975], ["Li", "1a", 0, 0, 0], ["Bi", "1d", 0.5, 0.5, 0.5], ["Bi", "2h", 0.5, 0.5, 0.0883], ["Bi", "2h", 0.5, 0.5, 0.2949]], "relaxed_in": "r²SCAN+rVV10", "starting_structure": "a calculated one from the Alexandria database"}, "ground_state": {"method": "r²SCAN+rVV10", "program": "dft", "energy_above_hull_meV_per_atom": 3, "magnetic_order": "none"}, "notes_on_the_results": {"notes": ["The plasma frequency is 8.73 eV in the ab plane and 2.42 along c, with a root mean square of 7.27. On their own k-mesh, these sums have 0.32 states per eV and atom at the Fermi level.", "The resistivity times λ is 9.40 × 10⁻¹⁶ Ω m² in the ab plane and 63.7 along c, with a harmonic mean of 13.1."]}, "run_times": {"this_property": ["r²SCAN+rVV10 single point with band energies, 5 runs (10 atoms, 162 k-points): from 4 s (bands at 49 k-points) to 34 s (bands at 320 k-points) on 16 vCPUs, summing to 79 s.", "BoltzTraP2, band interpolation and Boltzmann transport, 3 runs (10 atoms, 10 bands): from 15 s (49 irreducible k-points) to 25 s (100 irreducible k-points) on 4 vCPUs (AMD EPYC), summing to 60 s.", "Together these used 25 vCPU-minutes."]}}